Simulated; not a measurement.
{"formula": "BaCaMgSbP", "space_group": "Cmc2_1", "property": "point defect", "of": {"defect": "Li on Mg's site"}, "method": {"name": "HSE06 supercell at one k-point, with the atoms held where r²SCAN+rVV10 left them after a search in PBEsol, and corrected for its size", "program": "VASP 6.6.1, with our DFT code for the band gap and the permittivities, and pydefect 0.10.1 for the correction"}, "notes": ["Charges from +1 to −1 were calculated, in a supercell of 50 atoms whose images lie 11.8 Å apart. There, at one mean-value k-point, away from Γ, VASP relaxed ten defect structures with PBEsol, and then, with r²SCAN+rVV10, the best at each charge that the defect held. A relaxation stops, often at its first step in the second functional, once it is predicted to gain under 4 meV more in the first or 8 meV in the second, and that gain is counted. One that runs out of steps may have up to 50 meV left. The size correction (after Kumagai and Oba) uses a static permittivity of 13.8 to 16.6 by axis.", "Only the nearest neighbours are listed, so longer bonds may be left out.", "A shallow level's depth isn't the hybrid's own, since the model takes its mass and permittivity from the study in r²SCAN.", "The remaining notes are on the crystal's structure and ground state.", "Without spin–orbit coupling, a narrow gap in r²SCAN+rVV10 of a compound of Sb, Te, Hg or Tl can be too wide as well as too narrow."], "caution": "Some of these results are doubtful; see the notes after them.", "structure": {"cell": {"a": 4.514, "b": 17.364, "c": 7.668}, "sites": [["Ba", "4a", 0, 0.2166, 0], ["Ca", "4a", 0, 0.0333, 0.3654], ["Mg", "4a", 0, 0.4073, 0.1951], ["Sb", "4a", 0, 0.4344, 0.5741], ["P", "4a", 0, 0.1574, 0.6087]], "relaxed_in": "r²SCAN+rVV10", "starting_structure": "a calculated one from the Open Quantum Materials Database"}, "values": {"host_band_gap_eV": 1.3, "stable_charges": [0, -1], "transition_levels": [{"charges": "0/-1", "above_valence_band_eV": 0.04, "below_conduction_band_eV": 1.26, "kind": "shallow acceptor"}]}, "ground_state": {"method": "r²SCAN+rVV10", "program": "our DFT code", "energy_above_hull_meV_per_atom": 21, "magnetic_order": "none"}, "notes_on_the_results": {"notes": ["VASP then ran HSE06 on two of the defect's structures and on the perfect cell, with the atoms held. Those are the states that were stable in r²SCAN or might become so, and the hybrid hasn't tested any other charge. The valence-band top is the perfect cell's highest level, moved by r²SCAN's step from its k-point to the true top, and the gap of 1.3 eV is HSE06's by our DFT code. These values leave out spin–orbit coupling, which narrows the ground state's gap by 0.08 eV.", "As the Fermi level rises through the gap, the defect's charge goes from 0 to −1. (0/−1) is shallow: no deeper state of its hole was found, and a hydrogen-like model with a calculated band mass of 0.6 free-electron masses binds it by roughly 0.035 eV. No positive state was found to be stable in the gap.", "Counting from the valence-band top, the study from r²SCAN+rVV10's energies, in the same gap, has (0/−1) shallow, about 0.035 eV from the valence-band top by a hydrogen-like model.", "At a charge of −1, it has 2 P at 2.63 Å and 2 Sb at 2.94 to 2.98 Å, where Mg had 2 P at 2.61 Å and 2 Sb at 2.90 to 2.94 Å.", "In HSE06 some of the charge is in a band at a charge of 0, so that state is left out.", "These further numbers aren't settled. A state at a charge of 0 isn't counted, since some of the charge is in a band. If it is counted, then by HSE06's own states, at 0 and −1, (0/−1) lies 0.10 eV above the valence-band top. The energy of so spread a hole depends on the cell. At its one k-point, the perfect crystal's highest filled level lies 0.15 eV below the valence-band top, and the hole gains up to 0.09 eV by exchange with itself."], "on_the_method": {"known_error": "Only two deep acceptors' levels were checked, which were 0.06 and 0.13 eV deeper than measured."}}, "run_times": {"this_property": ["Our DFT code, r²SCAN single point, 2 runs (10 atoms): 9 s (36 k-points) and 18 s (160 k-points) on 4 vCPUs (AMD EPYC).", "Our DFT code, r²SCAN single point with band energies, 2 runs (10 atoms, 36 k-points): 15 s (bands at 17 k-points) and 26 s (bands at 62 k-points) on 4 vCPUs (AMD EPYC).", "Our DFT code, HSE06 single point with band energies (10 atoms, 48 k-points, bands at 1 k-point): 1.9 min on 16 vCPUs (Intel Xeon).", "Our DFT code, r²SCAN single point with band energies (10 atoms, 80 k-points, bands at 4 k-points): 23 s on 4 vCPUs (Intel Xeon).", "Our DFT code, r²SCAN DFPT Γ-point phonons, permittivity and Born charges with their ground state (10 atoms, 80 k-points, 270-point k-mesh for the density and further k-points of its own for the field's response): 2.5 min on 16 vCPUs (Intel Xeon).", "pydefect, finite-size charge corrections, 10 runs: 1 to 3 s each on 4 vCPUs (AMD EPYC), summing to 20 s.", "Its runs, timed or not, include those on the perfect crystal, and the semilocal search for the defect's structures."]}}